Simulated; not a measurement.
{"material": "TaNi₃ on Si(111)", "family": "metallic compounds on silicon and germanium", "design": {"semiconductor": "Si", "face": "(111)", "contact": "TaNi3"}, "name": "TaNi₃ on Si(111)", "semiconductor": "Si", "semiconductor_face": "(111)", "contact": "TaNi3", "contact_structure": "relaxed from COD 1522612", "contact_space_group": "I4/mmm", "spin": "none, so any magnetic order is left out", "terminating_element": null, "segregated_element": null, "method": "Periodic cells of alternating semiconductor and contact, each with two interfaces and its own orientation of the contact, which takes the strain. The learned potential PET-MAD chose each cell's endings and arrangement. Our DFT code then relaxed all but the semiconductor's middle in r²SCAN (PAW, 480 eV). A barrier joins r²SCAN's Fermi level to the bulk's HSE06 band edges through the electrostatic potential in that middle, with spin–orbit coupling in the valence edge. It and the interface energy are means of the cell's two interfaces. The interface energy is against the bulk semiconductor and the strained contact, whose strain energy is the learned potential's, at the chemical potentials given, which are in the middle of any range that is left free, and against the pure element for any added atoms. That with no reservoir has each cell at the potentials that favour it least, of those that the two crystals allow. A relaxation has settled once its forces are under 0.12 eV/Å and the next step promises under 0.03 eV, or once they are under 0.35 eV/Å and two steps have gained under 0.03 eV.", "check_against_measurements": {"summary": "This method failed its comparison with measurements on such contacts. Against published barriers of 12 compound contacts on Si and Ge, half of them sputtered nitrides and most with one reading, it was 0.30 eV off (root mean square). The difference between two contacts was 0.36 eV off, which is worse than the 0.26 eV of predicting none, and had the right sign in only 7 of 18 pairs that differ by 0.2 eV or more. Three of the nitrides, including the worst miss, had an amorphous layer at the interface, which the calculation lacks, but it fails without them too. SiGe and interface energies are unchecked. So these values are this method's, and aren't known to be a real contact's.", "properties": {}}, "notes": ["every interface is clean and at 0 K; the search lets the outer 3 to 4 Å of each crystal mix, which for a reactive metal can take up most or all of the contact, as that may be only 11 Å thick", "the search is short and can miss the lowest arrangement, and the barriers have no image lowering or band bending", "the k-mesh is shifted to leave out the zone's centre, so states at a band's very edge aren't sampled; a negative barrier means that the Fermi level lies in the band, and its size is rough", "VASP supplied the band edges' small steps from the k-mesh to the true extrema, and the spin–orbit shift"], "caution": "Some of these results are doubtful; see the notes after them.", "electron_barrier_eV": 0.48, "hole_barrier_eV": 0.64, "hse06_band_gap_eV": 1.12, "interface_energy_J_per_m2": -0.04, "interface_energy_with_no_reservoir_J_per_m2": 0.38, "values_are": "means over the cells", "cells_without_a_result": 0, "barrier_standard_error_eV": 0.08, "barrier_standard_error_is": "from the 0.14 eV by which such a contact's cells usually scatter", "chemical_potentials_against_the_elements_eV": {"Si": 0.0, "Ta": -0.68, "Ni": -0.23}, "cells": [{"contact_face": "(101)", "contact_strains_percent": [2.9, -2.0], "area_angstrom2": 89.7, "formula": "Ni76Si126Ta18", "electron_barrier_eV": 0.51, "hole_barrier_eV": 0.61, "interface_energy_J_per_m2": -0.11, "rough_electron_barriers_at_the_semiconductors_upper_and_lower_faces_from_the_field_in_its_middle_eV": [0.67, 0.36], "k_mesh": [4, 2, 1], "largest_force_eV_per_angstrom": 0.088, "relaxation_settled": true, "thickest_mixed_layer_angstrom": 2.7, "contact_atoms": 94, "contact_atoms_over_3.6_angstrom_from_the_semiconductors": 34, "structure_from_the_learned_potential": {"lattice_angstrom": [[0.0, 6.662, 0.0], [-13.463, -3.331, 0.0], [5.667, -0.701, 39.039]], "species": ["Ni", "Ni", "Ni", "Ni", "Ni", "Ni", "Ta", "Ta", "Ta", "Ta", "Ta", "Ta", "Ni", "Ni", "Ni", "Ni", "Ni", "Ni", "Ni", "Si", "Si", "Ni", "Si", "Ni", "Si", "Si", "Ni", "Si", "Si", "Ni", "Ni", "Ni", "Ni", "Ni", "Ni", "Ni", "Ni", "Si", "Si", "Ni", "Si", "Ni", "Si", "Si", "Si", "Si", "Si", "Si", "Si", "Si", "Si", "Si", "Si", "Si", "Si", "Si", "Si", "Si", "Si", "Si", "Si", "Si", "Si", "Si", "Si", "Si", "Si", "Si", "Si", "Si", "Si", "Si", "Si", "Si", "Si", "Si", "Si", "Si", "Si", "Si", "Si", "Si", "Si", "Si", "Si", "Si", "Si", "Si", "Si", "Si", "Si", "Si", "Si", "Si", "Si", "Si", "Si", "Si", "Si", "Si", "Si", "Si", "Si", "Si", "Si", "Si", "Si", "Si", "Si", "Si", "Si", "Si", "Si", "Si", "Si", "Si", "Si", "Si", "Si", "Si", "Si", "Si", "Si", "Si", "Si", "Si", "Si", "Si", "Si", "Si", "Si", "Si", "Si", "Si", "Si", "Si", "Si", "Si", "Si", "Si", "Si", "Si", "Si", "Si", "Si", "Si", "Si", "Si", "Si", "Si", "Ni", "Ni", "Ni", "Ni", "Si", "Si", "Si", "Si", "Si", "Si", "Ni", "Ni", "Si", "Ni", "Ni", "Si", "Ni", "Ni", "Ni", "Ni", "Ni", "Ni", "Ni", "Ni", "Ni", "Ni", "Ni", "Ni", "Ta", "Ta", "Ta", "Ta", "Ta", "Ta", "Ni", "Ni", "Ni", "Ni", "Ni", "Ni", "Ni", "Ni", "Ni", "Ni", "Ni", "Ni", "Ni", "Ni", "Ni", "Ni", "Ni", "Ni", "Ta", "Ta", "Ta", "Ta", "Ta", "Ta", "Ni", "Ni", "Ni", "Ni", "Ni", "Ni", "Ni", "Ni", "Ni", "Ni", "Ni", "Ni"], "cartesian_positions_angstrom": [[-13.174, -0.868, -17.027], [-10.92, 1.923, -16.981], [-1.951, -0.345, -17.007], [-8.757, -2.009, -16.899], [-6.34, 0.807, -16.826], [-4.162, 3.577, -16.825], [-13.318, 1.528, -16.291], [-2.122, 2.048, -16.257], [-11.337, -2.34, -16.145], [-8.895, 0.434, -16.043], [-6.614, 3.115, -15.869], [-4.333, -0.703, -15.828], [-7.023, -1.066, -15.512], [-2.169, 4.465, -15.478], [-11.492, 0.119, -15.363], [-9.46, 2.896, -15.31], [-4.447, 1.764, -15.162], [-0.523, 0.31, -14.996], [-0.422, 2.796, -14.568], [-6.303, 0.718, -14.276], [-4.01, 3.834, -14.198], [-11.823, 2.547, -14.097], [-8.139, 4.284, -14.023], [-10.193, -1.386, -13.992], [-10.04, 1.108, -13.826], [-2.428, 1.233, -13.823], [-7.977, 2.083, -13.611], [-0.415, 4.93, -13.713], [-12.352, -1.951, -13.666], [-5.838, 5.059, -13.571], [-2.484, 5.676, -13.483], [-8.125, -0.308, -13.16], [-5.64, 2.631, -12.96], [-4.432, 0.39, -12.94], [-12.078, 0.288, -12.874], [-1.991, 3.25, -12.785], [-3.98, 4.496, -11.811], [-11.53, 2.35, -11.775], [-9.77, -1.283, -11.739], [-7.612, 4.354, -11.655], [-3.749, 2.172, -11.658], [-9.549, 1.108, -11.57], [-13.472, -1.031, -11.552], [-5.815, -0.828, -11.484], [-7.417, 2.044, -11.468], [-1.774, 5.595, -11.379], [-9.49, 3.267, -10.648], [-13.324, -3.234, -10.642], [-5.664, 3.455, -10.61], [-3.724, 0.018, -10.592], [-11.453, 0.03, -10.611], [-1.904, 3.407, -10.517], [-7.791, -0.094, -10.5], [-9.613, 3.332, -8.283], [-13.433, -3.306, -8.282], [-5.751, 3.323, -8.257], [-11.546, 0.018, -8.257], [-3.855, 0.008, -8.24], [-1.934, 3.316, -8.194], [-7.718, -0.027, -8.174], [-0.001, 4.463, -7.476], [-11.524, -2.21, -7.468], [-5.777, 1.107, -7.465], [-1.913, 1.091, -7.46], [-3.854, 4.448, -7.456], [-9.632, 1.124, -7.457], [-7.689, 4.41, -7.456], [-7.693, 4.442, -5.104], [-3.846, 4.442, -5.104], [-5.77, 1.11, -5.104], [0.0, 4.442, -5.104], [-1.923, 1.11, -5.104], [-9.616, 1.11, -5.104], [-11.539, -2.221, -5.104], [-5.77, -1.11, -4.318], [-1.923, 5.552, -4.318], [-3.846, 2.221, -4.318], [-11.539, 2.221, -4.318], [0.0, 2.221, -4.318], [-7.693, 2.221, -4.318], [-9.616, -1.11, -4.318], [-5.77, -1.11, -1.963], [-1.923, 5.552, -1.963], [-3.846, 2.221, -1.963], [-11.539, 2.221, -1.963], [0.0, 2.221, -1.963], [-7.693, 2.221, -1.963], [-9.616, -1.11, -1.963], [-3.846, 0.0, -1.178], [0.0, 6.662, -1.178], [-1.923, 3.331, -1.178], [-9.616, 3.331, -1.178], [-11.539, 0.0, -1.178], [-5.77, 3.331, -1.178], [-7.693, 0.0, -1.178], [-3.846, 0.0, 1.178], [0.0, 6.662, 1.178], [-1.923, 3.331, 1.178], [-9.616, 3.331, 1.178], [-11.539, 0.0, 1.178], [-5.77, 3.331, 1.178], [-7.693, 0.0, 1.178], [-1.923, 1.11, 1.963], [-11.539, -2.221, 1.963], [0.0, 4.442, 1.963], [-7.693, 4.442, 1.963], [-9.616, 1.11, 1.963], [-3.846, 4.442, 1.963], [-5.77, 1.11, 1.963], [-1.923, 1.11, 4.318], [-11.539, -2.221, 4.318], [0.0, 4.442, 4.318], [-7.693, 4.442, 4.318], [-9.616, 1.11, 4.318], [-3.846, 4.442, 4.318], [-5.77, 1.11, 4.318], [0.0, 2.221, 5.104], [-9.616, -1.11, 5.104], [-11.539, 2.221, 5.104], [-5.77, -1.11, 5.104], [-7.693, 2.221, 5.104], [-1.923, 5.552, 5.104], [-3.846, 2.221, 5.104], [-1.918, 5.524, 7.417], [-3.855, 2.245, 7.435], [-5.81, -1.126, 7.452], [-11.525, 2.223, 7.466], [-9.607, -1.11, 7.474], [-7.686, 2.213, 7.478], [-0.059, 2.253, 7.535], [-3.854, -0.007, 8.071], [-13.471, 3.321, 8.212], [-11.532, -0.006, 8.267], [-5.753, 3.321, 8.267], [-9.596, 3.33, 8.27], [-7.694, 0.009, 8.324], [-2.041, 3.378, 8.382], [-3.597, -0.345, 10.323], [-13.407, 3.241, 10.556], [-5.547, 3.327, 10.624], [-11.432, -0.038, 10.636], [-2.95, 3.961, 10.623], [-9.497, 3.347, 10.639], [-7.639, 0.019, 10.733], [-1.898, 1.156, 11.06], [-13.471, 0.942, 11.216], [-5.601, 1.066, 11.344], [-11.501, -2.29, 11.4], [-7.502, 4.424, 11.487], [-9.574, 1.151, 11.601], [-1.685, 5.657, 12.06], [-1.651, 3.082, 12.232], [-3.884, 0.211, 12.41], [-4.168, 2.896, 12.457], [-4.848, 5.023, 13.406], [-2.101, 1.126, 13.491], [-0.029, 4.218, 13.593], [-7.858, 3.126, 13.597], [-11.494, 3.69, 13.656], [-9.163, -0.18, 13.758], [-7.206, -1.458, 13.778], [-9.72, 1.988, 13.864], [-5.081, 1.066, 14.042], [-0.341, 6.511, 14.095], [-11.608, -0.624, 14.136], [-2.64, 3.815, 14.119], [-7.328, 1.022, 14.599], [-5.608, 3.234, 14.615], [-3.096, -0.567, 14.647], [-9.629, -2.179, 14.695], [-0.748, 2.378, 14.708], [-11.964, 1.804, 14.917], [-3.333, 1.988, 15.509], [-5.552, -0.746, 15.546], [-1.09, 4.73, 15.69], [-12.28, -2.447, 15.742], [-10.047, 0.352, 15.785], [-7.815, 3.151, 15.814], [-7.996, -1.061, 16.366], [-1.316, 0.496, 16.412], [-12.545, -0.06, 16.489], [-10.274, 2.756, 16.5], [-3.639, 4.397, 16.491], [-5.788, 1.642, 16.561], [-3.77, 0.145, 17.225], [-1.584, 2.892, 17.264], [-6.034, 4.066, 17.251], [-12.799, 2.356, 17.315], [-10.517, -1.519, 17.301], [-8.271, 1.27, 17.289], [-8.518, 3.696, 18.068], [-6.242, -0.245, 18.039], [-10.816, 0.875, 18.119], [-1.808, 5.297, 18.073], [-13.048, -1.924, 18.106], [-3.999, 2.539, 18.088], [-6.514, 2.176, 18.887], [-4.251, 4.942, 18.912], [-8.761, -0.614, 18.834], [-13.285, 0.467, 18.931], [-11.05, 3.26, 18.918], [-2.029, 1.038, 18.906], [-4.473, 0.675, 19.694], [-2.25, 3.443, 19.757], [-6.741, 4.58, 19.656], [-11.292, -1.01, 19.715], [-9.043, 1.79, 19.641], [-0.05, 6.198, 19.74], [-4.761, 3.087, 20.516], [-2.489, 5.85, 20.587], [-6.985, 0.32, 20.404], [-11.525, 1.392, 20.58], [-9.251, 4.187, 20.426], [-0.264, 1.952, 20.608], [-7.302, 2.724, 21.247], [-4.99, -1.174, 21.348], [-9.476, -0.089, 21.222], [-0.449, 4.324, 21.416], [-11.773, -2.902, 21.398], [-2.71, 1.588, 21.427]]}, "structure_relaxed_in_r2scan": {"lattice_angstrom": [[0.0, 6.662, 0.0], [-13.463, -3.331, 0.0], [5.642, -0.667, 39.013]], "species": ["Ni", "Ni", "Ni", "Ni", "Ni", "Ni", "Ta", "Ta", "Ta", "Ta", "Ta", "Ta", "Ni", "Ni", "Ni", "Ni", "Ni", "Ni", "Ni", "Si", "Si", "Ni", "Si", "Ni", "Si", "Si", "Ni", "Si", "Si", "Ni", "Ni", "Ni", "Ni", "Ni", "Ni", "Ni", "Ni", "Si", "Si", "Ni", "Si", "Ni", "Si", "Si", "Si", "Si", "Si", "Si", "Si", "Si", "Si", "Si", "Si", "Si", "Si", "Si", "Si", "Si", "Si", "Si", "Si", "Si", "Si", "Si", "Si", "Si", "Si", "Si", "Si", "Si", "Si", "Si", "Si", "Si", "Si", "Si", "Si", "Si", "Si", "Si", "Si", "Si", "Si", "Si", "Si", "Si", "Si", "Si", "Si", "Si", "Si", "Si", "Si", "Si", "Si", "Si", "Si", "Si", "Si", "Si", "Si", "Si", "Si", "Si", "Si", "Si", "Si", "Si", "Si", "Si", "Si", "Si", "Si", "Si", "Si", "Si", "Si", "Si", "Si", "Si", "Si", "Si", "Si", "Si", "Si", "Si", "Si", "Si", "Si", "Si", "Si", "Si", "Si", "Si", "Si", "Si", "Si", "Si", "Si", "Si", "Si", "Si", "Si", "Si", "Si", "Si", "Si", "Si", "Si", "Si", "Ni", "Ni", "Ni", "Ni", "Si", "Si", "Si", "Si", "Si", "Si", "Ni", "Ni", "Si", "Ni", "Ni", "Si", "Ni", "Ni", "Ni", "Ni", "Ni", "Ni", "Ni", "Ni", "Ni", "Ni", "Ni", "Ni", "Ta", "Ta", "Ta", "Ta", "Ta", "Ta", "Ni", "Ni", "Ni", "Ni", "Ni", "Ni", "Ni", "Ni", "Ni", "Ni", "Ni", "Ni", "Ni", "Ni", "Ni", "Ni", "Ni", "Ni", "Ta", "Ta", "Ta", "Ta", "Ta", "Ta", "Ni", "Ni", "Ni", "Ni", "Ni", "Ni", "Ni", "Ni", "Ni", "Ni", "Ni", "Ni"], "cartesian_positions_angstrom": [[-13.186, -0.898, -17.01], [-10.919, 1.92, -16.958], [-1.96, -0.366, -16.998], [-8.768, -2.01, -16.87], [-6.346, 0.801, -16.814], [-4.159, 3.576, -16.812], [-13.325, 1.51, -16.283], [-2.128, 2.025, -16.26], [-11.331, -2.338, -16.132], [-8.902, 0.429, -16.016], [-6.609, 3.114, -15.873], [-4.338, -0.698, -15.829], [-7.014, -1.074, -15.491], [-2.191, 4.433, -15.474], [-11.469, 0.113, -15.348], [-9.446, 2.908, -15.282], [-4.441, 1.77, -15.17], [-0.482, 0.347, -15.061], [-0.418, 2.812, -14.594], [-6.316, 0.737, -14.289], [-4.032, 3.838, -14.189], [-11.826, 2.573, -14.1], [-8.088, 4.267, -13.977], [-10.161, -1.401, -13.987], [-10.053, 1.104, -13.791], [-2.426, 1.231, -13.83], [-7.989, 2.07, -13.578], [-0.437, 4.962, -13.721], [-12.348, -1.913, -13.671], [-5.824, 5.075, -13.55], [-2.52, 5.66, -13.505], [-8.117, -0.316, -13.15], [-5.651, 2.647, -12.943], [-4.443, 0.4, -12.976], [-12.14, 0.317, -12.895], [-1.887, 3.231, -12.748], [-3.95, 4.473, -11.775], [-11.529, 2.32, -11.742], [-9.757, -1.266, -11.711], [-7.608, 4.398, -11.602], [-3.721, 2.16, -11.712], [-9.524, 1.105, -11.553], [-13.463, -1.048, -11.529], [-5.788, -0.818, -11.458], [-7.44, 2.073, -11.434], [-1.783, 5.598, -11.396], [-9.525, 3.278, -10.664], [-13.336, -3.265, -10.64], [-5.673, 3.456, -10.614], [-3.709, 0.044, -10.588], [-11.488, 0.035, -10.623], [-1.959, 3.421, -10.508], [-7.771, -0.086, -10.494], [-9.618, 3.329, -8.293], [-13.438, -3.307, -8.277], [-5.75, 3.318, -8.262], [-11.549, 0.016, -8.268], [-3.859, 0.007, -8.237], [-1.941, 3.322, -8.188], [-7.723, -0.033, -8.17], [0.001, 4.459, -7.477], [-11.525, -2.209, -7.47], [-5.782, 1.1, -7.463], [-1.917, 1.09, -7.462], [-3.86, 4.448, -7.453], [-9.638, 1.12, -7.458], [-7.692, 4.401, -7.458], [-7.693, 4.442, -5.104], [-3.846, 4.442, -5.104], [-5.77, 1.11, -5.104], [0.0, 4.442, -5.104], [-1.923, 1.11, -5.104], [-9.616, 1.11, -5.104], [-11.539, -2.221, -5.104], [-5.77, -1.11, -4.318], [-1.923, 5.552, -4.318], [-3.846, 2.221, -4.318], [-11.539, 2.221, -4.318], [0.0, 2.221, -4.318], [-7.693, 2.221, -4.318], [-9.616, -1.11, -4.318], [-5.77, -1.11, -1.963], [-1.923, 5.552, -1.963], [-3.846, 2.221, -1.963], [-11.539, 2.221, -1.963], [0.0, 2.221, -1.963], [-7.693, 2.221, -1.963], [-9.616, -1.11, -1.963], [-3.846, 0.0, -1.178], [0.0, 6.662, -1.178], [-1.923, 3.331, -1.178], [-9.616, 3.331, -1.178], [-11.539, 0.0, -1.178], [-5.77, 3.331, -1.178], [-7.693, 0.0, -1.178], [-3.846, 0.0, 1.178], [0.0, 6.662, 1.178], [-1.923, 3.331, 1.178], [-9.616, 3.331, 1.178], [-11.539, 0.0, 1.178], [-5.77, 3.331, 1.178], [-7.693, 0.0, 1.178], [-1.923, 1.11, 1.963], [-11.539, -2.221, 1.963], [0.0, 4.442, 1.963], [-7.693, 4.442, 1.963], [-9.616, 1.11, 1.963], [-3.846, 4.442, 1.963], [-5.77, 1.11, 1.963], [-1.923, 1.11, 4.318], [-11.539, -2.221, 4.318], [0.0, 4.442, 4.318], [-7.693, 4.442, 4.318], [-9.616, 1.11, 4.318], [-3.846, 4.442, 4.318], [-5.77, 1.11, 4.318], [0.0, 2.221, 5.104], [-9.616, -1.11, 5.104], [-11.539, 2.221, 5.104], [-5.77, -1.11, 5.104], [-7.693, 2.221, 5.104], [-1.923, 5.552, 5.104], [-3.846, 2.221, 5.104], [-1.912, 5.534, 7.418], [-3.852, 2.25, 7.433], [-5.807, -1.125, 7.458], [-11.52, 2.225, 7.466], [-9.6, -1.099, 7.474], [-7.682, 2.224, 7.484], [-0.048, 2.259, 7.526], [-3.855, -0.001, 8.079], [-13.464, 3.328, 8.206], [-11.53, -0.004, 8.266], [-5.745, 3.321, 8.277], [-9.596, 3.343, 8.268], [-7.688, 0.017, 8.328], [-2.024, 3.377, 8.364], [-3.557, -0.356, 10.324], [-13.408, 3.257, 10.544], [-5.544, 3.358, 10.637], [-11.426, -0.025, 10.639], [-2.893, 3.939, 10.59], [-9.501, 3.358, 10.634], [-7.654, 0.033, 10.735], [-1.885, 1.192, 11.033], [-13.466, 0.942, 11.228], [-5.619, 1.089, 11.372], [-11.504, -2.28, 11.393], [-7.505, 4.432, 11.503], [-9.584, 1.174, 11.599], [-1.68, 5.677, 11.969], [-1.648, 3.084, 12.256], [-3.877, 0.197, 12.394], [-4.151, 2.903, 12.424], [-4.858, 5.014, 13.377], [-2.104, 1.118, 13.477], [-0.02, 4.188, 13.611], [-7.865, 3.06, 13.564], [-11.522, 3.685, 13.662], [-9.129, -0.233, 13.811], [-7.197, -1.53, 13.801], [-9.732, 1.922, 13.836], [-5.031, 1.08, 14.036], [-0.371, 6.465, 14.106], [-11.568, -0.638, 14.135], [-2.669, 3.784, 14.116], [-7.284, 1.011, 14.545], [-5.553, 3.239, 14.641], [-3.121, -0.571, 14.649], [-9.6, -2.256, 14.65], [-0.778, 2.364, 14.724], [-11.941, 1.784, 14.901], [-3.316, 1.983, 15.559], [-5.542, -0.755, 15.556], [-1.116, 4.702, 15.701], [-12.297, -2.464, 15.743], [-10.044, 0.347, 15.801], [-7.78, 3.147, 15.788], [-7.981, -1.087, 16.36], [-1.309, 0.483, 16.42], [-12.54, -0.075, 16.474], [-10.249, 2.747, 16.485], [-3.612, 4.382, 16.499], [-5.777, 1.619, 16.548], [-3.767, 0.139, 17.244], [-1.589, 2.88, 17.293], [-6.006, 4.059, 17.251], [-12.806, 2.35, 17.304], [-10.53, -1.531, 17.302], [-8.259, 1.266, 17.28], [-8.506, 3.695, 18.057], [-6.245, -0.248, 18.051], [-10.834, 0.876, 18.117], [-1.81, 5.293, 18.094], [-13.052, -1.927, 18.11], [-4.005, 2.539, 18.11], [-6.515, 2.182, 18.872], [-4.257, 4.944, 18.909], [-8.769, -0.611, 18.81], [-13.302, 0.475, 18.918], [-11.066, 3.26, 18.893], [-2.042, 1.039, 18.913], [-4.489, 0.683, 19.696], [-2.26, 3.452, 19.758], [-6.751, 4.582, 19.649], [-11.303, -0.997, 19.701], [-9.054, 1.801, 19.621], [-0.062, 6.208, 19.725], [-4.777, 3.1, 20.512], [-2.509, 5.869, 20.583], [-7.009, 0.329, 20.396], [-11.551, 1.404, 20.558], [-9.27, 4.201, 20.4], [-0.283, 1.977, 20.595], [-7.334, 2.736, 21.241], [-5.016, -1.15, 21.337], [-9.498, -0.072, 21.19], [-0.484, 4.353, 21.394], [-11.808, -2.887, 21.359], [-2.731, 1.606, 21.416]]}}, {"contact_face": "(101)", "contact_strains_percent": [2.9, -2.0], "area_angstrom2": 89.7, "formula": "Ni76Si105Ta18", "electron_barrier_eV": 0.42, "hole_barrier_eV": 0.7, "interface_energy_J_per_m2": -0.09, "depth_of_the_deepest_atom_whose_bonding_differs_from_the_bulks_angstrom": 4.0, "k_mesh": [4, 2, 1], "largest_force_eV_per_angstrom": 0.084, "relaxation_settled": true, "thickest_mixed_layer_angstrom": 2.5, "contact_atoms": 94, "contact_atoms_over_3.6_angstrom_from_the_semiconductors": 41, "structure_from_the_learned_potential": {"lattice_angstrom": [[0.0, 6.662, 0.0], [-13.463, -3.331, 0.0], [0.238, -0.975, 34.568]], "species": ["Ni", "Ni", "Ni", "Ni", "Ni", "Ni", "Ta", "Ta", "Ta", "Ta", "Ta", "Ta", "Ni", "Ni", "Ni", "Ni", "Ni", "Ni", "Ni", "Ni", "Ni", "Ni", "Ni", "Ni", "Ni", "Ni", "Ni", "Si", "Ni", "Si", "Si", "Ni", "Si", "Si", "Si", "Si", "Ni", "Ni", "Ni", "Si", "Si", "Si", "Si", "Si", "Si", "Si", "Si", "Si", "Si", "Si", "Si", "Si", "Si", "Si", "Si", "Si", "Si", "Si", "Si", "Si", "Si", "Si", "Si", "Si", "Si", "Si", "Si", "Si", "Si", "Si", "Si", "Si", "Si", "Si", "Si", "Si", "Si", "Si", "Si", "Si", "Si", "Si", "Si", "Si", "Si", "Si", "Si", "Si", "Si", "Si", "Si", "Si", "Si", "Si", "Si", "Si", "Si", "Si", "Si", "Si", "Si", "Si", "Si", "Si", "Si", "Si", "Si", "Si", "Si", "Si", "Si", "Si", "Si", "Si", "Si", "Si", "Si", "Si", "Si", "Si", "Si", "Si", "Si", "Ni", "Si", "Si", "Si", "Si", "Si", "Si", "Si", "Ni", "Ni", "Ni", "Ni", "Si", "Si", "Si", "Ni", "Si", "Si", "Ni", "Si", "Ni", "Si", "Ni", "Ni", "Ni", "Ni", "Ni", "Ni", "Ni", "Ni", "Ni", "Ni", "Ni", "Ni", "Ta", "Ta", "Ta", "Ta", "Ta", "Ta", "Ni", "Ni", "Ni", "Ni", "Ni", "Ni", "Ni", "Ni", "Ni", "Ni", "Ni", "Ni", "Ni", "Ni", "Ni", "Ni", "Ni", "Ni", "Ta", "Ta", "Ta", "Ta", "Ta", "Ta", "Ni", "Ni", "Ni", "Ni", "Ni", "Ni", "Ni", "Ni", "Ni", "Ni", "Ni", "Ni"], "cartesian_positions_angstrom": [[-6.42, 0.044, -14.292], [-10.905, 1.18, -14.277], [-8.612, 3.95, -14.265], [-4.16, 2.843, -14.213], [-13.154, -1.62, -14.196], [-1.934, 5.566, -14.153], [-3.951, 0.408, -13.504], [-10.604, -1.211, -13.478], [-8.41, 1.543, -13.464], [-12.937, 2.65, -13.399], [-1.715, 3.148, -13.31], [-6.142, 4.372, -13.341], [-5.992, 1.926, -12.826], [-10.374, 3.036, -12.736], [-12.63, 0.245, -12.677], [-8.149, -0.832, -12.711], [-3.714, 4.66, -12.502], [-1.559, 0.747, -12.461], [-12.219, -2.146, -11.846], [-10.117, 0.641, -11.847], [-1.283, 5.022, -11.638], [-7.813, 3.278, -11.661], [-5.543, -0.201, -11.595], [-3.907, 1.915, -11.526], [-11.98, 2.045, -11.114], [-9.723, -1.758, -11.07], [-0.632, 2.549, -10.996], [-3.334, -0.352, -10.898], [-7.928, 0.774, -10.694], [-7.297, -1.394, -10.668], [-2.712, 3.554, -10.622], [-5.296, 4.033, -10.636], [-11.752, -0.294, -10.571], [-0.292, 0.136, -10.563], [-9.73, 2.582, -10.577], [-6.09, 1.979, -10.602], [-2.253, 1.254, -9.715], [-11.539, -2.682, -9.581], [-0.086, 4.458, -9.524], [-7.661, 0.088, -8.447], [-3.787, 0.006, -8.372], [-5.714, 3.394, -8.394], [-1.883, 3.316, -8.349], [-9.598, 3.35, -8.279], [-11.527, 0.029, -8.226], [-13.415, 3.292, -8.192], [-7.65, 4.501, -7.54], [-5.722, 1.142, -7.533], [-3.791, 4.455, -7.502], [-9.57, 1.124, -7.482], [-1.87, 1.094, -7.437], [-11.492, -2.168, -7.402], [-13.432, 1.078, -7.361], [-7.693, 4.442, -5.104], [-3.846, 4.442, -5.104], [-5.77, 1.11, -5.104], [0.0, 4.442, -5.104], [-1.923, 1.11, -5.104], [-9.616, 1.11, -5.104], [-11.539, -2.221, -5.104], [-5.77, -1.11, -4.318], [-1.923, 5.552, -4.318], [-3.846, 2.221, -4.318], [-11.539, 2.221, -4.318], [0.0, 2.221, -4.318], [-7.693, 2.221, -4.318], [-9.616, -1.11, -4.318], [-5.77, -1.11, -1.963], [-1.923, 5.552, -1.963], [-3.846, 2.221, -1.963], [-11.539, 2.221, -1.963], [0.0, 2.221, -1.963], [-7.693, 2.221, -1.963], [-9.616, -1.11, -1.963], [-3.846, 0.0, -1.178], [0.0, 6.662, -1.178], [-1.923, 3.331, -1.178], [-9.616, 3.331, -1.178], [-11.539, 0.0, -1.178], [-5.77, 3.331, -1.178], [-7.693, 0.0, -1.178], [-3.846, 0.0, 1.178], [0.0, 6.662, 1.178], [-1.923, 3.331, 1.178], [-9.616, 3.331, 1.178], [-11.539, 0.0, 1.178], [-5.77, 3.331, 1.178], [-7.693, 0.0, 1.178], [-1.923, 1.11, 1.963], [-11.539, -2.221, 1.963], [0.0, 4.442, 1.963], [-7.693, 4.442, 1.963], [-9.616, 1.11, 1.963], [-3.846, 4.442, 1.963], [-5.77, 1.11, 1.963], [-1.923, 1.11, 4.318], [-11.539, -2.221, 4.318], [0.0, 4.442, 4.318], [-7.693, 4.442, 4.318], [-9.616, 1.11, 4.318], [-3.846, 4.442, 4.318], [-5.77, 1.11, 4.318], [0.0, 2.221, 5.104], [-9.616, -1.11, 5.104], [-11.539, 2.221, 5.104], [-5.77, -1.11, 5.104], [-7.693, 2.221, 5.104], [-1.923, 5.552, 5.104], [-3.846, 2.221, 5.104], [-3.847, 2.189, 7.436], [-7.687, 2.256, 7.44], [-5.77, -1.12, 7.441], [-9.614, -1.053, 7.445], [-11.543, 2.272, 7.452], [-1.929, 5.489, 7.478], [-13.419, -1.124, 7.567], [-7.675, 0.038, 8.176], [-3.854, -0.025, 8.203], [-9.606, 3.397, 8.192], [-5.751, 3.326, 8.219], [-11.496, 0.084, 8.275], [-1.948, 3.244, 8.294], [-0.042, 6.57, 8.342], [-0.618, 1.637, 9.944], [-4.092, 0.156, 10.519], [-7.705, 0.149, 10.509], [-9.529, 3.578, 10.522], [-5.815, 3.377, 10.574], [-11.37, 0.507, 10.607], [-2.162, 3.17, 10.64], [-0.014, 5.963, 10.667], [-5.776, -1.061, 11.453], [-7.726, 2.383, 11.479], [-9.56, -0.77, 11.485], [-11.373, 2.719, 11.537], [-2.041, 0.607, 11.636], [-13.375, -0.133, 11.702], [-3.915, 4.411, 11.792], [-3.877, 2.137, 11.825], [-5.882, 1.18, 11.832], [-7.691, 4.624, 11.9], [-1.657, 4.929, 11.991], [-9.641, 1.402, 12.175], [-13.345, -2.461, 12.26], [-11.353, -1.646, 12.33], [-9.578, 3.755, 12.837], [-3.822, -0.273, 12.918], [-7.756, 0.267, 12.905], [-5.928, 3.441, 12.99], [-1.677, 2.461, 13.026], [-12.914, 1.753, 13.086], [-1.435, -0.022, 13.905], [-3.558, 3.892, 13.931], [-12.684, -0.613, 13.913], [-5.728, 1.125, 14.016], [-7.963, -1.783, 14.11], [-10.535, 2.026, 14.098], [-10.07, -0.379, 14.476], [-7.908, 2.421, 14.536], [-5.553, -1.293, 14.643], [-12.363, -3.016, 14.646], [-3.335, 1.488, 14.718], [-1.15, 4.253, 14.728], [-9.848, 3.952, 15.47], [-7.585, 0.124, 15.485], [-3.132, 5.733, 15.528], [-0.899, 1.811, 15.522], [-5.363, 2.971, 15.499], [-12.182, 1.175, 15.529], [-7.326, 4.355, 16.315], [-2.89, 3.326, 16.339], [-5.106, 0.541, 16.317], [-0.645, 6.09, 16.311], [-9.611, 1.543, 16.256], [-11.83, -1.172, 16.241], [-9.384, -0.802, 17.02], [-4.877, 4.816, 17.1], [-7.134, 2.006, 17.046], [-2.633, 0.917, 17.144], [-11.624, 3.091, 17.076], [-0.424, 3.668, 17.148], [-11.395, 0.689, 17.903], [-6.899, -0.396, 17.88], [-9.128, 3.457, 17.878], [-4.654, 2.399, 17.912], [-0.142, 1.27, 17.93], [-2.398, 5.165, 17.96], [-11.141, -1.707, 18.684], [-6.64, 3.861, 18.72], [-8.902, 1.073, 18.679], [-4.415, -0.007, 18.712], [-13.394, 2.188, 18.746], [-2.162, 2.749, 18.78], [-8.655, -1.298, 19.466], [-4.173, 4.223, 19.553], [-6.43, 1.509, 19.486], [-1.886, 0.35, 19.6], [-10.915, 2.58, 19.504], [-13.17, -0.212, 19.573]]}, "structure_relaxed_in_r2scan": {"lattice_angstrom": [[0.0, 6.662, 0.0], [-13.463, -3.331, 0.0], [0.261, -1.012, 34.537]], "species": ["Ni", "Ni", "Ni", "Ni", "Ni", "Ni", "Ta", "Ta", "Ta", "Ta", "Ta", "Ta", "Ni", "Ni", "Ni", "Ni", "Ni", "Ni", "Ni", "Ni", "Ni", "Ni", "Ni", "Ni", "Ni", "Ni", "Ni", "Si", "Ni", "Si", "Si", "Ni", "Si", "Si", "Si", "Si", "Ni", "Ni", "Ni", "Si", "Si", "Si", "Si", "Si", "Si", "Si", "Si", "Si", "Si", "Si", "Si", "Si", "Si", "Si", "Si", "Si", "Si", "Si", "Si", "Si", "Si", "Si", "Si", "Si", "Si", "Si", "Si", "Si", "Si", "Si", "Si", "Si", "Si", "Si", "Si", "Si", "Si", "Si", "Si", "Si", "Si", "Si", "Si", "Si", "Si", "Si", "Si", "Si", "Si", "Si", "Si", "Si", "Si", "Si", "Si", "Si", "Si", "Si", "Si", "Si", "Si", "Si", "Si", "Si", "Si", "Si", "Si", "Si", "Si", "Si", "Si", "Si", "Si", "Si", "Si", "Si", "Si", "Si", "Si", "Si", "Si", "Si", "Si", "Ni", "Si", "Si", "Si", "Si", "Si", "Si", "Si", "Ni", "Ni", "Ni", "Ni", "Si", "Si", "Si", "Ni", "Si", "Si", "Ni", "Si", "Ni", "Si", "Ni", "Ni", "Ni", "Ni", "Ni", "Ni", "Ni", "Ni", "Ni", "Ni", "Ni", "Ni", "Ta", "Ta", "Ta", "Ta", "Ta", "Ta", "Ni", "Ni", "Ni", "Ni", "Ni", "Ni", "Ni", "Ni", "Ni", "Ni", "Ni", "Ni", "Ni", "Ni", "Ni", "Ni", "Ni", "Ni", "Ta", "Ta", "Ta", "Ta", "Ta", "Ta", "Ni", "Ni", "Ni", "Ni", "Ni", "Ni", "Ni", "Ni", "Ni", "Ni", "Ni", "Ni"], "cartesian_positions_angstrom": [[-6.409, 0.066, -14.279], [-10.914, 1.194, -14.266], [-8.628, 3.964, -14.271], [-4.15, 2.863, -14.197], [-13.164, -1.608, -14.183], [-1.939, 5.586, -14.128], [-3.954, 0.428, -13.462], [-10.595, -1.194, -13.47], [-8.399, 1.556, -13.48], [-12.93, 2.654, -13.392], [-1.698, 3.168, -13.301], [-6.156, 4.373, -13.354], [-5.974, 1.951, -12.791], [-10.372, 3.046, -12.73], [-12.651, 0.257, -12.656], [-8.162, -0.814, -12.736], [-3.724, 4.666, -12.48], [-1.576, 0.757, -12.423], [-12.194, -2.136, -11.848], [-10.092, 0.66, -11.837], [-1.307, 5.028, -11.576], [-7.827, 3.22, -11.627], [-5.546, -0.212, -11.553], [-3.942, 1.863, -11.419], [-11.963, 2.04, -11.114], [-9.71, -1.727, -11.056], [-0.619, 2.544, -10.984], [-3.351, -0.368, -10.864], [-7.948, 0.718, -10.66], [-7.31, -1.437, -10.741], [-2.713, 3.513, -10.634], [-5.321, 3.965, -10.664], [-11.716, -0.303, -10.57], [-0.242, 0.133, -10.586], [-9.763, 2.606, -10.566], [-6.142, 1.936, -10.582], [-2.187, 1.201, -9.705], [-11.529, -2.683, -9.581], [-0.02, 4.435, -9.53], [-7.673, 0.094, -8.438], [-3.778, -0.022, -8.362], [-5.717, 3.384, -8.4], [-1.872, 3.32, -8.359], [-9.612, 3.372, -8.257], [-11.548, 0.089, -8.201], [-13.422, 3.338, -8.188], [-7.652, 4.502, -7.544], [-5.725, 1.128, -7.533], [-3.787, 4.431, -7.502], [-9.578, 1.146, -7.474], [-1.887, 1.103, -7.43], [-11.504, -2.116, -7.404], [-13.462, 1.136, -7.358], [-7.693, 4.442, -5.104], [-3.846, 4.442, -5.104], [-5.77, 1.11, -5.104], [0.0, 4.442, -5.104], [-1.923, 1.11, -5.104], [-9.616, 1.11, -5.104], [-11.539, -2.221, -5.104], [-5.77, -1.11, -4.318], [-1.923, 5.552, -4.318], [-3.846, 2.221, -4.318], [-11.539, 2.221, -4.318], [0.0, 2.221, -4.318], [-7.693, 2.221, -4.318], [-9.616, -1.11, -4.318], [-5.77, -1.11, -1.963], [-1.923, 5.552, -1.963], [-3.846, 2.221, -1.963], [-11.539, 2.221, -1.963], [0.0, 2.221, -1.963], [-7.693, 2.221, -1.963], [-9.616, -1.11, -1.963], [-3.846, 0.0, -1.178], [0.0, 6.662, -1.178], [-1.923, 3.331, -1.178], [-9.616, 3.331, -1.178], [-11.539, 0.0, -1.178], [-5.77, 3.331, -1.178], [-7.693, 0.0, -1.178], [-3.846, 0.0, 1.178], [0.0, 6.662, 1.178], [-1.923, 3.331, 1.178], [-9.616, 3.331, 1.178], [-11.539, 0.0, 1.178], [-5.77, 3.331, 1.178], [-7.693, 0.0, 1.178], [-1.923, 1.11, 1.963], [-11.539, -2.221, 1.963], [0.0, 4.442, 1.963], [-7.693, 4.442, 1.963], [-9.616, 1.11, 1.963], [-3.846, 4.442, 1.963], [-5.77, 1.11, 1.963], [-1.923, 1.11, 4.318], [-11.539, -2.221, 4.318], [0.0, 4.442, 4.318], [-7.693, 4.442, 4.318], [-9.616, 1.11, 4.318], [-3.846, 4.442, 4.318], [-5.77, 1.11, 4.318], [0.0, 2.221, 5.104], [-9.616, -1.11, 5.104], [-11.539, 2.221, 5.104], [-5.77, -1.11, 5.104], [-7.693, 2.221, 5.104], [-1.923, 5.552, 5.104], [-3.846, 2.221, 5.104], [-3.84, 2.191, 7.44], [-7.681, 2.255, 7.441], [-5.765, -1.119, 7.452], [-9.608, -1.05, 7.446], [-11.532, 2.269, 7.446], [-1.915, 5.488, 7.484], [-13.411, -1.123, 7.56], [-7.668, 0.035, 8.19], [-3.842, -0.025, 8.208], [-9.598, 3.391, 8.191], [-5.742, 3.318, 8.234], [-11.494, 0.08, 8.276], [-1.937, 3.24, 8.3], [-0.024, 6.564, 8.347], [-0.655, 1.648, 9.94], [-4.081, 0.191, 10.521], [-7.72, 0.159, 10.515], [-9.533, 3.586, 10.507], [-5.826, 3.364, 10.585], [-11.366, 0.505, 10.601], [-2.182, 3.175, 10.658], [-0.034, 5.97, 10.661], [-5.771, -1.054, 11.398], [-7.747, 2.384, 11.452], [-9.593, -0.788, 11.452], [-11.392, 2.718, 11.529], [-2.05, 0.594, 11.652], [-13.356, -0.139, 11.703], [-3.938, 4.419, 11.794], [-3.891, 2.143, 11.849], [-5.906, 1.179, 11.848], [-7.696, 4.641, 11.848], [-1.668, 4.909, 12.007], [-9.644, 1.39, 12.184], [-13.341, -2.457, 12.244], [-11.334, -1.676, 12.407], [-9.546, 3.74, 12.8], [-3.854, -0.249, 12.896], [-7.763, 0.252, 12.885], [-5.934, 3.451, 12.964], [-1.66, 2.473, 12.998], [-12.932, 1.77, 13.087], [-1.445, -0.011, 13.912], [-3.554, 3.912, 13.928], [-12.693, -0.609, 13.906], [-5.749, 1.124, 14.03], [-7.943, -1.786, 14.086], [-10.554, 2.059, 14.086], [-10.065, -0.367, 14.468], [-7.914, 2.427, 14.544], [-5.566, -1.291, 14.65], [-12.397, -3.009, 14.667], [-3.353, 1.506, 14.697], [-1.16, 4.272, 14.721], [-9.852, 3.966, 15.463], [-7.6, 0.123, 15.486], [-3.139, 5.75, 15.534], [-0.919, 1.83, 15.518], [-5.369, 2.974, 15.502], [-12.201, 1.198, 15.52], [-7.341, 4.358, 16.307], [-2.89, 3.334, 16.334], [-5.101, 0.542, 16.322], [-0.662, 6.1, 16.312], [-9.633, 1.542, 16.248], [-11.853, -1.154, 16.239], [-9.381, -0.797, 17.013], [-4.879, 4.813, 17.101], [-7.134, 2.002, 17.037], [-2.632, 0.924, 17.135], [-11.626, 3.095, 17.07], [-0.425, 3.668, 17.14], [-11.392, 0.692, 17.891], [-6.892, -0.4, 17.868], [-9.134, 3.455, 17.857], [-4.648, 2.394, 17.902], [-0.142, 1.267, 17.923], [-2.4, 5.165, 17.958], [-11.144, -1.709, 18.67], [-6.632, 3.849, 18.702], [-8.898, 1.065, 18.657], [-4.397, -0.014, 18.713], [-13.393, 2.18, 18.734], [-2.159, 2.742, 18.768], [-8.652, -1.31, 19.427], [-4.156, 4.216, 19.539], [-6.408, 1.492, 19.462], [-1.877, 0.34, 19.588], [-10.906, 2.563, 19.485], [-13.151, -0.232, 19.556]]}}, {"contact_face": "(103)", "contact_strains_percent": [-0.9, -4.0], "area_angstrom2": 89.7, "formula": "Ni75Si117Ta19", "electron_barrier_eV": 0.5, "hole_barrier_eV": 0.62, "interface_energy_J_per_m2": 0.08, "rough_electron_barriers_at_the_semiconductors_upper_and_lower_faces_from_the_field_in_its_middle_eV": [0.58, 0.43], "k_mesh": [4, 2, 1], "largest_force_eV_per_angstrom": 0.072, "relaxation_settled": true, "thickest_mixed_layer_angstrom": 3.3, "contact_atoms": 94, "contact_atoms_over_3.6_angstrom_from_the_semiconductors": 39, "structure_from_the_learned_potential": {"lattice_angstrom": [[0.0, 6.662, 0.0], [-13.463, -3.331, 0.0], [4.247, -2.038, 37.386]], "species": ["Ni", "Ni", "Ni", "Ni", "Ni", "Ni", "Ni", "Ni", "Ni", "Ni", "Ni", "Ni", "Si", "Ta", "Ta", "Ta", "Ni", "Ni", "Ni", "Ni", "Ni", "Ni", "Ni", "Ni", "Si", "Ni", "Ni", "Si", "Si", "Si", "Ni", "Ni", "Si", "Si", "Si", "Si", "Si", "Si", "Si", "Ni", "Si", "Si", "Si", "Si", "Si", "Si", "Si", "Si", "Si", "Si", "Si", "Si", "Si", "Si", "Si", "Si", "Si", "Si", "Si", "Si", "Si", "Si", "Si", "Si", "Si", "Si", "Si", "Si", "Si", "Si", "Si", "Si", "Si", "Si", "Si", "Si", "Si", "Si", "Si", "Si", "Si", "Si", "Si", "Si", "Si", "Si", "Si", "Si", "Si", "Si", "Si", "Si", "Si", "Si", "Si", "Si", "Si", "Si", "Si", "Si", "Si", "Si", "Si", "Si", "Si", "Si", "Si", "Si", "Si", "Si", "Si", "Si", "Si", "Si", "Si", "Si", "Si", "Si", "Si", "Si", "Si", "Si", "Si", "Si", "Si", "Si", "Si", "Si", "Si", "Si", "Si", "Si", "Si", "Si", "Si", "Si", "Si", "Si", "Ni", "Ni", "Ni", "Si", "Si", "Si", "Ni", "Ni", "Si", "Si", "Si", "Si", "Ni", "Ni", "Ni", "Ni", "Ni", "Ni", "Ni", "Ni", "Ni", "Ta", "Ta", "Ta", "Ta", "Ni", "Ni", "Ni", "Ni", "Ni", "Ni", "Ni", "Ni", "Ni", "Ni", "Ni", "Ni", "Ta", "Ta", "Ta", "Ta", "Ni", "Ni", "Ni", "Ni", "Ni", "Ni", "Ni", "Ni", "Ni", "Ni", "Ni", "Ni", "Ta", "Ta", "Ta", "Ta", "Ni", "Ni", "Ni", "Ni", "Ni", "Ni", "Ni", "Ni", "Ni", "Ni", "Ni", "Ni", "Ta", "Ta", "Ta", "Ta"], "cartesian_positions_angstrom": [[-9.254, -0.594, -14.892], [-12.631, 0.241, -14.842], [-5.85, -1.417, -14.846], [-2.501, 4.404, -14.805], [-8.601, 1.808, -14.295], [-1.857, 0.102, -14.242], [-11.933, 2.635, -14.246], [-5.268, 0.945, -14.242], [-7.901, 4.265, -13.943], [-4.574, 3.377, -13.867], [-11.335, -1.592, -13.865], [-1.236, 2.554, -13.783], [-3.952, -0.889, -13.569], [-10.65, 0.724, -13.298], [-7.355, -0.06, -13.245], [-0.527, 4.925, -13.204], [-9.882, 3.38, -12.877], [-3.347, 1.403, -12.817], [-6.674, 2.473, -12.81], [-13.334, -2.616, -12.671], [-2.999, 4.184, -12.127], [-5.598, 4.872, -12.034], [-12.959, -0.13, -11.754], [-1.934, -0.302, -11.647], [-7.837, 4.082, -11.706], [-11.647, 2.317, -11.604], [-9.372, -0.968, -11.59], [-1.483, 1.962, -11.595], [-11.477, -1.902, -11.613], [-4.648, 2.76, -11.579], [-5.558, 0.668, -11.546], [-8.947, 1.522, -11.54], [-3.97, -0.758, -10.781], [-1.377, 4.169, -10.548], [-11.003, 0.379, -10.551], [-13.468, 2.919, -10.522], [-7.49, -0.045, -10.527], [-9.86, 3.414, -10.467], [-6.759, 2.377, -10.403], [-3.301, 1.342, -10.26], [-1.904, 3.418, -8.334], [-3.87, 0.001, -8.373], [-5.873, 3.212, -8.311], [-11.481, 0.053, -8.252], [-13.445, -3.307, -8.228], [-7.66, -0.075, -8.19], [-9.646, 3.338, -8.158], [-1.94, 1.141, -7.57], [-3.889, 4.427, -7.552], [-13.435, 1.135, -7.44], [-11.547, -2.171, -7.453], [-9.572, 1.1, -7.433], [-5.759, 1.05, -7.429], [-7.697, 4.389, -7.428], [-7.693, 4.442, -5.104], [-3.846, 4.442, -5.104], [-5.77, 1.11, -5.104], [0.0, 4.442, -5.104], [-1.923, 1.11, -5.104], [-9.616, 1.11, -5.104], [-11.539, -2.221, -5.104], [-5.77, -1.11, -4.318], [-1.923, 5.552, -4.318], [-3.846, 2.221, -4.318], [-11.539, 2.221, -4.318], [0.0, 2.221, -4.318], [-7.693, 2.221, -4.318], [-9.616, -1.11, -4.318], [-5.77, -1.11, -1.963], [-1.923, 5.552, -1.963], [-3.846, 2.221, -1.963], [-11.539, 2.221, -1.963], [0.0, 2.221, -1.963], [-7.693, 2.221, -1.963], [-9.616, -1.11, -1.963], [-3.846, 0.0, -1.178], [0.0, 6.662, -1.178], [-1.923, 3.331, -1.178], [-9.616, 3.331, -1.178], [-11.539, 0.0, -1.178], [-5.77, 3.331, -1.178], [-7.693, 0.0, -1.178], [-3.846, 0.0, 1.178], [0.0, 6.662, 1.178], [-1.923, 3.331, 1.178], [-9.616, 3.331, 1.178], [-11.539, 0.0, 1.178], [-5.77, 3.331, 1.178], [-7.693, 0.0, 1.178], [-1.923, 1.11, 1.963], [-11.539, -2.221, 1.963], [0.0, 4.442, 1.963], [-7.693, 4.442, 1.963], [-9.616, 1.11, 1.963], [-3.846, 4.442, 1.963], [-5.77, 1.11, 1.963], [-1.923, 1.11, 4.318], [-11.539, -2.221, 4.318], [0.0, 4.442, 4.318], [-7.693, 4.442, 4.318], [-9.616, 1.11, 4.318], [-3.846, 4.442, 4.318], [-5.77, 1.11, 4.318], [0.0, 2.221, 5.104], [-9.616, -1.11, 5.104], [-11.539, 2.221, 5.104], [-5.77, -1.11, 5.104], [-7.693, 2.221, 5.104], [-1.923, 5.552, 5.104], [-3.846, 2.221, 5.104], [-3.874, 2.239, 7.437], [-13.432, -1.146, 7.442], [-1.936, 5.586, 7.467], [-9.581, -1.122, 7.467], [-7.733, 2.212, 7.472], [-11.586, 2.208, 7.48], [-5.771, -1.081, 7.485], [-1.902, 3.321, 8.09], [-5.81, 3.342, 8.217], [-11.505, -0.031, 8.218], [-9.675, 3.315, 8.264], [-3.848, 0.053, 8.294], [-7.688, 0.011, 8.329], [-0.028, -0.001, 8.345], [-1.87, 3.283, 10.378], [-5.784, 3.342, 10.557], [-11.49, -0.046, 10.562], [-9.628, 3.389, 10.626], [-3.825, 0.035, 10.683], [-7.696, 0.035, 10.732], [-0.066, 0.028, 10.753], [-3.772, 4.401, 11.102], [-13.446, 1.033, 11.236], [-7.687, 4.438, 11.428], [-5.787, 1.176, 11.47], [-9.667, 1.106, 11.507], [-1.923, 1.268, 11.614], [-11.626, -2.174, 11.625], [-3.948, 1.042, 12.81], [-10.262, 3.013, 12.829], [-9.951, -1.0, 13.089], [-13.365, -0.177, 13.256], [-3.382, 3.81, 13.284], [-8.246, 3.96, 13.697], [-1.891, 2.07, 13.923], [-12.099, -2.073, 13.96], [-9.422, 1.138, 13.966], [-5.929, 0.704, 14.004], [-12.603, 2.334, 14.073], [-2.55, -0.209, 14.102], [-5.276, 2.926, 14.24], [-1.381, 4.514, 14.514], [-4.644, 5.398, 14.584], [-7.882, -0.49, 14.572], [-11.531, 0.341, 14.629], [-7.51, 2.019, 15.043], [-0.648, 0.222, 15.227], [-10.684, 2.696, 15.257], [-3.999, 1.077, 15.332], [-10.032, -1.507, 15.599], [-6.676, 4.356, 15.79], [-0.042, 2.626, 15.834], [-3.366, 3.494, 15.86], [-6.095, 0.098, 16.286], [-9.434, 0.873, 16.283], [-12.833, 1.702, 16.312], [-2.692, 5.881, 16.358], [-12.117, -2.536, 16.693], [-2.061, 1.616, 16.814], [-5.462, 2.476, 16.812], [-8.788, 3.33, 16.814], [-11.481, -0.146, 17.289], [-8.161, -0.951, 17.314], [-4.778, 4.899, 17.379], [-1.41, 4.037, 17.383], [-0.72, 6.457, 17.867], [-4.141, 0.638, 17.886], [-7.516, 1.48, 17.84], [-10.856, 2.293, 17.841], [-0.074, 2.199, 18.368], [-3.478, 3.047, 18.391], [-6.849, 3.895, 18.37], [-10.205, -1.944, 18.32], [-12.896, 1.27, 18.897], [-2.811, 5.461, 18.913], [-6.218, -0.357, 18.886], [-9.558, 0.462, 18.873], [-12.248, -2.972, 19.419], [-2.158, 1.198, 19.415], [-5.564, 2.049, 19.419], [-8.923, 2.873, 19.426], [-1.509, 3.609, 19.949], [-4.9, 4.462, 19.944], [-8.279, -1.373, 19.928], [-11.59, -0.555, 19.936], [-0.85, 6.015, 20.444], [-4.24, 0.2, 20.45], [-7.628, 1.041, 20.453], [-10.957, 1.858, 20.46], [-0.194, 1.766, 20.966], [-3.572, 2.612, 20.966], [-6.984, 3.457, 20.979], [-10.328, -2.385, 21.008], [-13.017, 0.853, 21.504], [-2.938, 5.012, 21.532], [-6.327, -0.802, 21.519], [-9.671, 0.017, 21.556], [-2.259, 0.747, 21.973], [-5.661, 1.614, 21.961], [-9.045, 2.421, 22.033], [-12.378, 3.256, 22.02]]}, "structure_relaxed_in_r2scan": {"lattice_angstrom": [[0.0, 6.662, 0.0], [-13.463, -3.331, 0.0], [4.268, -1.998, 37.4]], "species": ["Ni", "Ni", "Ni", "Ni", "Ni", "Ni", "Ni", "Ni", "Ni", "Ni", "Ni", "Ni", "Si", "Ta", "Ta", "Ta", "Ni", "Ni", "Ni", "Ni", "Ni", "Ni", "Ni", "Ni", "Si", "Ni", "Ni", "Si", "Si", "Si", "Ni", "Ni", "Si", "Si", "Si", "Si", "Si", "Si", "Si", "Ni", "Si", "Si", "Si", "Si", "Si", "Si", "Si", "Si", "Si", "Si", "Si", "Si", "Si", "Si", "Si", "Si", "Si", "Si", "Si", "Si", "Si", "Si", "Si", "Si", "Si", "Si", "Si", "Si", "Si", "Si", "Si", "Si", "Si", "Si", "Si", "Si", "Si", "Si", "Si", "Si", "Si", "Si", "Si", "Si", "Si", "Si", "Si", "Si", "Si", "Si", "Si", "Si", "Si", "Si", "Si", "Si", "Si", "Si", "Si", "Si", "Si", "Si", "Si", "Si", "Si", "Si", "Si", "Si", "Si", "Si", "Si", "Si", "Si", "Si", "Si", "Si", "Si", "Si", "Si", "Si", "Si", "Si", "Si", "Si", "Si", "Si", "Si", "Si", "Si", "Si", "Si", "Si", "Si", "Si", "Si", "Si", "Si", "Si", "Ni", "Ni", "Ni", "Si", "Si", "Si", "Ni", "Ni", "Si", "Si", "Si", "Si", "Ni", "Ni", "Ni", "Ni", "Ni", "Ni", "Ni", "Ni", "Ni", "Ta", "Ta", "Ta", "Ta", "Ni", "Ni", "Ni", "Ni", "Ni", "Ni", "Ni", "Ni", "Ni", "Ni", "Ni", "Ni", "Ta", "Ta", "Ta", "Ta", "Ni", "Ni", "Ni", "Ni", "Ni", "Ni", "Ni", "Ni", "Ni", "Ni", "Ni", "Ni", "Ta", "Ta", "Ta", "Ta", "Ni", "Ni", "Ni", "Ni", "Ni", "Ni", "Ni", "Ni", "Ni", "Ni", "Ni", "Ni", "Ta", "Ta", "Ta", "Ta"], "cartesian_positions_angstrom": [[-9.259, -0.593, -14.887], [-12.636, 0.238, -14.818], [-5.843, -1.426, -14.851], [-2.515, 4.4, -14.827], [-8.603, 1.816, -14.281], [-1.879, 0.103, -14.248], [-11.937, 2.642, -14.232], [-5.276, 0.937, -14.224], [-7.906, 4.272, -13.96], [-4.56, 3.389, -13.864], [-11.335, -1.585, -13.866], [-1.256, 2.555, -13.799], [-3.94, -0.887, -13.585], [-10.63, 0.754, -13.281], [-7.351, -0.048, -13.244], [-0.571, 4.947, -13.221], [-9.869, 3.393, -12.87], [-3.368, 1.364, -12.806], [-6.675, 2.502, -12.793], [-13.35, -2.608, -12.671], [-3.0, 4.203, -12.081], [-5.591, 4.889, -12.023], [-12.954, -0.13, -11.826], [-1.916, -0.281, -11.619], [-7.823, 4.136, -11.719], [-11.642, 2.366, -11.585], [-9.385, -0.961, -11.552], [-1.509, 2.007, -11.614], [-11.483, -1.884, -11.62], [-4.654, 2.764, -11.602], [-5.573, 0.675, -11.536], [-8.894, 1.545, -11.516], [-3.961, -0.73, -10.782], [-1.342, 4.179, -10.529], [-11.058, 0.372, -10.556], [-13.476, 2.884, -10.5], [-7.498, -0.028, -10.511], [-9.842, 3.431, -10.475], [-6.778, 2.393, -10.399], [-3.316, 1.369, -10.27], [-1.89, 3.419, -8.329], [-3.872, -0.031, -8.385], [-5.874, 3.198, -8.311], [-11.485, 0.056, -8.256], [-13.452, -3.305, -8.221], [-7.66, -0.089, -8.187], [-9.648, 3.327, -8.169], [-1.95, 1.133, -7.569], [-3.886, 4.409, -7.549], [-13.435, 1.132, -7.43], [-11.546, -2.177, -7.456], [-9.572, 1.091, -7.435], [-5.749, 1.03, -7.433], [-7.7, 4.372, -7.428], [-7.693, 4.442, -5.104], [-3.846, 4.442, -5.104], [-5.77, 1.11, -5.104], [0.0, 4.442, -5.104], [-1.923, 1.11, -5.104], [-9.616, 1.11, -5.104], [-11.539, -2.221, -5.104], [-5.77, -1.11, -4.318], [-1.923, 5.552, -4.318], [-3.846, 2.221, -4.318], [-11.539, 2.221, -4.318], [0.0, 2.221, -4.318], [-7.693, 2.221, -4.318], [-9.616, -1.11, -4.318], [-5.77, -1.11, -1.963], [-1.923, 5.552, -1.963], [-3.846, 2.221, -1.963], [-11.539, 2.221, -1.963], [0.0, 2.221, -1.963], [-7.693, 2.221, -1.963], [-9.616, -1.11, -1.963], [-3.846, 0.0, -1.178], [0.0, 6.662, -1.178], [-1.923, 3.331, -1.178], [-9.616, 3.331, -1.178], [-11.539, 0.0, -1.178], [-5.77, 3.331, -1.178], [-7.693, 0.0, -1.178], [-3.846, 0.0, 1.178], [0.0, 6.662, 1.178], [-1.923, 3.331, 1.178], [-9.616, 3.331, 1.178], [-11.539, 0.0, 1.178], [-5.77, 3.331, 1.178], [-7.693, 0.0, 1.178], [-1.923, 1.11, 1.963], [-11.539, -2.221, 1.963], [0.0, 4.442, 1.963], [-7.693, 4.442, 1.963], [-9.616, 1.11, 1.963], [-3.846, 4.442, 1.963], [-5.77, 1.11, 1.963], [-1.923, 1.11, 4.318], [-11.539, -2.221, 4.318], [0.0, 4.442, 4.318], [-7.693, 4.442, 4.318], [-9.616, 1.11, 4.318], [-3.846, 4.442, 4.318], [-5.77, 1.11, 4.318], [0.0, 2.221, 5.104], [-9.616, -1.11, 5.104], [-11.539, 2.221, 5.104], [-5.77, -1.11, 5.104], [-7.693, 2.221, 5.104], [-1.923, 5.552, 5.104], [-3.846, 2.221, 5.104], [-3.873, 2.226, 7.431], [-13.431, -1.15, 7.439], [-1.933, 5.578, 7.467], [-9.587, -1.122, 7.462], [-7.732, 2.21, 7.47], [-11.597, 2.211, 7.475], [-5.773, -1.083, 7.489], [-1.904, 3.31, 8.077], [-5.803, 3.334, 8.204], [-11.506, -0.028, 8.206], [-9.681, 3.309, 8.234], [-3.845, 0.04, 8.286], [-7.694, 0.007, 8.323], [-0.036, -0.005, 8.35], [-1.863, 3.272, 10.362], [-5.767, 3.307, 10.541], [-11.483, -0.049, 10.551], [-9.636, 3.356, 10.588], [-3.809, 0.02, 10.671], [-7.706, -0.002, 10.732], [-0.051, 0.03, 10.774], [-3.761, 4.385, 11.093], [-13.44, 1.018, 11.23], [-7.682, 4.386, 11.375], [-5.778, 1.129, 11.443], [-9.66, 1.11, 11.479], [-1.926, 1.264, 11.61], [-11.588, -2.175, 11.606], [-3.948, 1.027, 12.813], [-10.238, 2.978, 12.841], [-9.951, -1.015, 13.139], [-13.388, -0.163, 13.254], [-3.417, 3.826, 13.285], [-8.2, 3.983, 13.64], [-1.916, 2.075, 13.961], [-12.098, -2.085, 13.957], [-9.404, 1.132, 13.972], [-5.949, 0.681, 13.986], [-12.606, 2.323, 14.087], [-2.573, -0.226, 14.119], [-5.296, 2.895, 14.254], [-1.395, 4.524, 14.536], [-4.647, 5.391, 14.608], [-7.881, -0.489, 14.593], [-11.543, 0.351, 14.606], [-7.509, 2.026, 15.056], [-0.656, 0.22, 15.22], [-10.675, 2.705, 15.255], [-4.004, 1.075, 15.326], [-10.03, -1.52, 15.609], [-6.689, 4.344, 15.798], [-0.027, 2.626, 15.833], [-3.38, 3.483, 15.858], [-6.088, 0.104, 16.279], [-9.431, 0.877, 16.297], [-12.829, 1.712, 16.322], [-2.688, 5.88, 16.369], [-12.114, -2.538, 16.692], [-2.061, 1.609, 16.794], [-5.464, 2.464, 16.811], [-8.798, 3.322, 16.823], [-11.48, -0.151, 17.282], [-8.164, -0.952, 17.319], [-4.785, 4.903, 17.365], [-1.412, 4.034, 17.373], [-0.723, 6.465, 17.873], [-4.134, 0.639, 17.89], [-7.519, 1.476, 17.843], [-10.857, 2.289, 17.848], [-0.075, 2.2, 18.36], [-3.474, 3.051, 18.384], [-6.849, 3.896, 18.376], [-10.2, -1.95, 18.332], [-12.897, 1.278, 18.902], [-2.809, 5.471, 18.93], [-6.214, -0.348, 18.9], [-9.552, 0.469, 18.885], [-12.242, -2.963, 19.427], [-2.158, 1.216, 19.424], [-5.559, 2.06, 19.424], [-8.917, 2.886, 19.439], [-1.504, 3.63, 19.956], [-4.894, 4.479, 19.951], [-8.271, -1.359, 19.944], [-11.583, -0.538, 19.938], [-0.84, 6.035, 20.452], [-4.225, 0.221, 20.468], [-7.62, 1.062, 20.467], [-10.948, 1.875, 20.468], [-0.186, 1.794, 20.976], [-3.564, 2.641, 20.973], [-6.974, 3.483, 20.998], [-10.315, -2.362, 21.022], [-13.005, 0.877, 21.505], [-2.917, 5.046, 21.556], [-6.32, -0.765, 21.548], [-9.661, 0.051, 21.579], [-2.234, 0.781, 21.993], [-5.651, 1.646, 21.974], [-9.036, 2.455, 22.053], [-12.37, 3.292, 22.033]]}}], "notes_on_the_results": {"notes": ["in all of its cells the two crystals have mixed, so the interface isn't abrupt: the barrier there is that of the mixed layer found, and not of the contact's own crystal and face, and the interface energy includes the heat of that reaction, as far as this thin cell and short search let it go", "the search could add or remove atoms at the chemical potentials given, as if from a reservoir, and the interface energy includes what that gained; had the two crystals been their only source, with pure elements left over, the same cells would give 0.38 J/m², or less if those elements reacted in turn"]}, "run_times": ["structure search with the learned potential PET-MAD, 8 runs (180 to 236 atoms): 930 to 1,361 s each on 16 vCPUs (AMD EPYC, Intel Xeon).", "r²SCAN relaxation in our DFT code, 3 runs (199 to 220 atoms): 325 to 411 s each on 16 vCPUs (Intel Xeon).", "r²SCAN single point in our DFT code (220 atoms): 2,197 s on 16 vCPUs (Intel Xeon).", "r²SCAN single point in our DFT code, 2 runs (199 to 211 atoms): 268 to 316 s each on 16 vCPUs (Intel Xeon)."]}